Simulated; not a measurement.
{"step": "Si–H + H in a bond of the channel → bare Si + H₂, in a cell of charge +1", "site": "a dangling bond on Si, backed by three Si", "place": "0.8 Å into the Si from interface 2, Si(001) under SiO₂", "stack": "SiO₂ on Si(001) (model 3)", "series": ["H that takes the H off one passivated site (at H110, a dangling bond on Si, backed by three Si) in a stack of SiO₂ on Si(001) (model 3), by that H", "the step X–H + H in a bond of the channel → bare X + H₂, in a cell of charge +1 (X is the site's own atom), at the dangling bonds in a stack of SiO₂ on Si(001) (model 3)", "X–H + H in a bond of the channel → bare X + H₂, in a cell of charge +1 (X is the site's own atom), at the dangling bond that H110 leaves in a stack of SiO₂ on Si(001) (model 3), and in stacks of the same bonding, by the channel's share of Ge"], "model": "The clean cell has 208 atoms and is 10.9 × 10.9 Å in the plane. It repeats 18 Å of Si and 12 Å of amorphous SiO₂, with no vacuum. In the plane the Si has r²SCAN's lattice constant (a = 5.444 Å). The film is one small, fully bonded network of about 2.2 g/cm³, which stands in for the glass. The channel's atoms with one, two and three bonds to O number 2, 5 and 2 at interface 1, and 2, 5 and 0 at interface 2. The cell is one of 48 networks that were annealed by switching bonds under a model of springs, with six H atoms on chosen sorts of site. The learned potential PET-MAD relaxed the lowest, and r²SCAN chose among eight for a low energy, a clean gap, a small field in the channel and a usual density. The cell was aged until 47 anneals and pushes with PET-MAD proposed nothing that r²SCAN put 0.01 eV lower. r²SCAN then relaxed its atoms and its period. A real interface has many local structures, and this is only one. The disorder of so small a cell leaves a built-in field of about 0.5 V/nm in the film, in HSE06, which shifts its levels with depth.", "method": "Plane-wave PAW DFT in our DFT code, with waves that fade out about a cutoff of 510 eV and end at 561, the one k-point (¼, ¼, ¼) and 0.01 eV of Gaussian smearing. A model of springs sketched routes for this step, with its possible partners and the sides from which they meet. A learned potential followed those, and proposed 4 routes. The meta-GGA r²SCAN took a single point at each one's top, and relaxed the ends of each, with all atoms free in a fixed lattice. It ran a climbing-image nudged elastic band of five inner images on 3 of them, and the one with about the lowest top is given, with a preference for the named bonds and for low ends. The screened hybrid HSE06 then relaxed that route's ends and band again. The values in the double range-separated hybrid HISS are single points on HSE06's structures. A charge's periodic images are removed by this study's own solution of Komsa and Pasquarello's model for layered dielectrics. A band edge is the bulk's in the same functional, lined up by the potential in its layer. Every functional's start, top and end were solved with a search for lower electronic states. This is one step at one site of one model, and another mechanism can be lower. The energies have no vibrations, tunnelling or temperature.", "known_errors": "Against 10 measured activation energies of H₂'s reaction with dangling bonds and of the H's loss, with zero-point terms, HSE06 was 0.35 eV off on average (16% of their size). That missed our marks, but beat predicting no change between like cases. The others' mean misses were: HISS 0.36 eV (17%), r²SCAN 0.39 eV (18%). At the Si and Ge of a channel, its barriers counted from H₂ in the gas were on average 0.33 eV too low (21%), and its energies to free an H atom 0.48 eV too high (18%). Some of the measured barriers count from H₂ dissolved in the oxide, which could move that first error by 0.1 eV (6%) either way. Those are all in Si, SiGe, SiC or SiO₂, and no other material's, passivant's or step's energy was checked. This stack's HSE06 barrier for holes from Si into amorphous SiO₂, as a mean over its interfaces, is 0.69 eV (15%) under the median of 4 laboratories' measurements. This stack's HSE06 barrier for electrons from the valence edge of Si into amorphous SiO₂, as a mean over its interfaces, is 0.55 eV (13%) under the median of 2 laboratories' measurements. In 162 cases drawn at random, a wider search from another seed found a top over 0.1 eV lower in r²SCAN for 11, by up to 1.05 eV (65% of its barrier). In 124 cases, VASP's r²SCAN barrier on the same structures differed by 0.01 eV on average (0.9%). A site alone was relaxed once from the clean stack's structure, with no search for lower forms. ", "notes": ["In HSE06 and r²SCAN the end's H₂ is stretched, so it is bound to the site and not free.", "In r²SCAN another route's start, with the reactants placed otherwise, lies 0.53 eV under this one's, so the barrier from there is that much higher."], "conventions": "The reaction energy is the end's less the start's. Each is this route's own local minimum, with the reactants or the products side by side, and their lowest form can lie well under it. Atoms keep their numbers in the clean stack, but for added ones and the site's own H, which follow those, and z runs across the layers. Each near atom is given in one periodic image, so a bond may cross the cell's edge. An IAO charge is an atom's charge in our DFT code's intrinsic atomic orbitals. This thin cell's gap is wider than the bulk's, so it can hold a carrier on atoms that it would leave in a thick layer.", "bonds_in_HSE06": {"broken": ["Si7–H209", "Si15–H210"], "formed": ["Si7–Si15", "H209–H210"]}, "barrier_eV": {"HSE06": 0.84, "HISS": 0.99, "r²SCAN": 0.83}, "reverse_barrier_eV": {"HSE06": 0.37, "HISS": 0.43, "r²SCAN": 0.32}, "reaction_energy_eV": {"HSE06": 0.47, "HISS": 0.56, "r²SCAN": 0.51}, "eV over the neutral dangling bond alone, H₂ in the gas and a hole at the valence edge of Si": {"start": {"HSE06": -0.34, "HISS": -0.59, "r²SCAN": -0.08}, "top": {"HSE06": 0.5, "HISS": 0.4, "r²SCAN": 0.75}, "end": {"HSE06": 0.13, "HISS": -0.04, "r²SCAN": 0.43}}, "agreement_of_the_functionals": {"spread_of_the_barrier": "0.16 eV, or 19% of HSE06's barrier", "all_give_the_reaction_energy_one_sign": true}, "paths": {"HSE06": {"distance_along_it_angstrom": [0.0, 0.56, 1.14, 1.54, 2.03, 2.44, 2.81], "uncorrected_energy_eV": [0.0, 0.21, 0.83, 0.59, 0.47, 0.45, 0.44], "lengths_angstrom": {"Si4–H210": [2.97, 2.78, 2.98, 3.19, 3.44, 3.65, 3.89], "Si7–Si15": [2.96, 2.68, 2.47, 2.37, 2.35, 2.35, 2.34], "Si7–H209": [1.48, 1.48, 1.58, 1.77, 1.88, 1.92, 1.93], "Si15–H210": [1.63, 1.61, 2.05, 2.45, 2.81, 3.02, 3.22], "H209–H210": [2.18, 1.76, 1.1, 0.82, 0.79, 0.79, 0.79]}}, "r²SCAN": {"distance_along_it_angstrom": [0.0, 0.56, 1.23, 1.71, 2.14, 2.53, 2.88], "uncorrected_energy_eV": [0.0, 0.15, 0.82, 0.59, 0.51, 0.49, 0.48], "lengths_angstrom": {"Si4–H210": [2.98, 2.77, 2.98, 3.23, 3.45, 3.61, 3.82], "Si7–Si15": [3.0, 2.71, 2.46, 2.36, 2.35, 2.35, 2.34], "Si7–H209": [1.48, 1.48, 1.59, 1.8, 1.91, 1.97, 1.98], "Si15–H210": [1.63, 1.63, 2.08, 2.56, 2.85, 3.04, 3.21], "H209–H210": [2.21, 1.87, 1.09, 0.81, 0.79, 0.78, 0.78]}}}, "hydrogen's_vibrations_in_r²SCAN": {"moving_atoms_with_all_others_held": ["H209", "H210"], "harmonic_modes_per_cm": {"start": [358, 561, 635, 967, 1804, 2229], "top": ["1033i", 453, 596, 820, 1724, 1864], "end": [160, 252, 439, 647, 832, 3767]}, "zero_point_energy_to_add_eV": {"barrier": {"H": -0.068, "D": -0.048}, "reverse_barrier": {"H": -0.04, "D": -0.028}, "reaction_energy": {"H": -0.028, "D": -0.02}}}, "rates": {"about": "Estimates as (kT/h) exp(−barrier/kT), with any zero-point term above, and with no entropy or tunnelling. They are for atoms that already lie as at that end, so the supply of a reactant isn't in them. A barrier under 0.15 eV has none, nor has a path with no top between its ends, or an end that is held or that lies over a dip. The isotope ratio is from the harmonic partition functions of the modes above. An error of 0.1 eV is a factor of 18 at 125 °C, and of 6 at 400 °C.", "forward at 125 °C": {"log10_per_second": {"HSE06": 3.1, "HISS": 1.2, "r²SCAN": 3.3}, "spread_in_decades": 2.1, "rate_over_that_with_D_for_every_moving_H": 2.0}, "forward at 400 °C": {"log10_per_second": {"HSE06": 7.4, "HISS": 6.2, "r²SCAN": 7.4}, "spread_in_decades": 1.2, "rate_over_that_with_D_for_every_moving_H": 1.7}, "reverse at 125 °C": {"log10_per_second": {"HSE06": 8.7, "HISS": 8.0, "r²SCAN": 9.4}, "spread_in_decades": 1.4, "rate_over_that_with_D_for_every_moving_H": 2.2}, "reverse at 400 °C": {"log10_per_second": {"HSE06": 10.7, "HISS": 10.2, "r²SCAN": 11.1}, "spread_in_decades": 0.9, "rate_over_that_with_D_for_every_moving_H": 2.0}}, "electrons_in_HSE06": {"gap of Si, eV": 1.13, "start": {"iao_charges": {"H209": -0.04, "H210": -0.08, "Si7": 0.3, "Si4": 1.11, "Si15": 0.11}, "localised orbitals over the valence edge of Si": [{"eV": 0.93, "spin": "both", "filling": 0.0, "largest_shares": {"Si7": 0.12, "Si15": 0.11, "H210": 0.06, "Si8": 0.04}}]}, "top": {"iao_charges": {"H209": 0.04, "H210": 0.14, "Si7": 0.15, "Si4": 1.09, "Si15": -0.08}}, "end": {"iao_charges": {"H209": 0.11, "H210": 0.1, "Si7": 0.21, "Si4": 1.1, "Si15": -0.1}, "localised orbitals over the valence edge of Si": [{"eV": 0.87, "spin": "both", "filling": 0.0, "largest_shares": {"Si7": 0.2, "Si8": 0.05, "Si16": 0.04, "Si24": 0.04}}]}}, "ends_in_HSE06": {"start": [{"atom": "H209", "bonds_angstrom": {"Si7": 1.477}}, {"atom": "H210", "bonds_angstrom": {"Si7": 1.617, "Si15": 1.626}, "bond_angles_degrees": [132.2]}, {"atom": "Si7", "bonds_angstrom": {"H209": 1.477, "H210": 1.617, "Si16": 2.354, "Si8": 2.391}, "bond_angles_degrees": [89.7, 106.5, 107.3, 115.3, 117.9, 118.0]}, {"atom": "Si4", "bonds_angstrom": {"O161": 1.626, "O205": 1.642, "Si10": 2.346, "Si15": 2.378}, "bond_angles_degrees": [102.9, 106.3, 110.3, 110.9, 112.3, 113.7]}, {"atom": "Si15", "bonds_angstrom": {"H210": 1.626, "Si20": 2.352, "Si23": 2.357, "Si4": 2.378}, "bond_angles_degrees": [93.8, 106.9, 107.5, 109.5, 114.2, 122.2]}], "end": [{"atom": "H209", "bonds_angstrom": {"H210": 0.787}}, {"atom": "H210", "bonds_angstrom": {"H209": 0.787}}, {"atom": "Si7", "bonds_angstrom": {"Si15": 2.344, "Si16": 2.357, "Si8": 2.425}, "bond_angles_degrees": [114.5, 114.6, 115.2]}, {"atom": "Si4", "bonds_angstrom": {"O161": 1.631, "O205": 1.646, "Si10": 2.359, "Si15": 2.381}, "bond_angles_degrees": [106.9, 107.0, 108.7, 109.7, 111.7, 112.7]}, {"atom": "Si15", "bonds_angstrom": {"Si7": 2.344, "Si20": 2.373, "Si23": 2.375, "Si4": 2.381}, "bond_angles_degrees": [86.1, 103.2, 109.7, 117.8, 118.9, 120.9]}]}, "near_atoms_in_HSE06_angstrom": {"start": {"H210": [-0.09, 0.03, 0.72], "H209": [1.2, -0.5, -0.96], "Si7": [1.49, -0.23, 0.46], "Si15": [-0.89, 0.81, 1.91], "O175": [-1.02, -2.32, -0.53], "Si4": [-2.41, 1.85, 0.41], "O161": [-1.67, 2.5, -0.88], "O167": [-1.41, -0.86, -2.69], "Si128": [-0.78, -2.24, -2.14], "O186": [0.8, -2.31, -2.41], "Si8": [2.96, 1.66, 0.54], "O205": [-3.47, 0.69, -0.06], "Si16": [2.1, -2.04, 1.83], "O170": [0.12, 2.48, -2.79], "Si20": [-2.1, -0.81, 3.11], "Si23": [0.64, 2.04, 3.21], "O185": [3.15, 2.09, -1.04], "Si120": [-0.64, 3.43, -1.73], "Si14": [2.04, 3.35, 1.88], "O146": [3.38, -1.66, -2.52], "Si116": [2.17, -2.49, -3.25], "Si3": [-4.61, -0.42, 0.39], "Si24": [3.48, -0.73, 3.2], "Si11": [4.74, 0.69, 1.78], "Si10": [-3.47, 3.44, 1.78], "Si28": [-3.43, 0.64, 4.46], "Si19": [-4.81, 2.06, 3.16]}, "top, those over 0.1 Å from the start": {"H210": [0.0, 0.0, 0.0], "H209": [0.81, -0.34, -0.66], "Si7": [1.39, -0.13, 0.8], "Si15": [-0.72, 0.71, 1.79]}, "end, those over 0.1 Å from the start": {"H210": [0.87, 0.08, -0.94], "H209": [1.13, -0.66, -0.94], "Si7": [1.29, -0.05, 0.88], "Si15": [-0.73, 0.72, 1.78]}}, "other_routes_in_r²SCAN": ["Its top lies 0.01 eV over the given one's.", "Its top lies 0.15 eV over the given one's."], "run_times": ["r²SCAN relaxation in our DFT code (208 atoms): 37 s on 16 vCPUs (AMD EPYC).", "r²SCAN single point with a search for lower states in our DFT code, 5 runs (207 to 209 atoms): 67 to 133 s each on 16 vCPUs (AMD EPYC, Intel Xeon).", "sketches of the reaction's routes from a model of springs: 4 s on 2 vCPUs (AMD EPYC).", "searches for saddles and their ends with a learned potential, and not DFT (209 atoms): 82 s on one shared H100.", "r²SCAN single point in our DFT code, 4 runs (209 atoms): 23 to 37 s each on 16 vCPUs (AMD EPYC, Intel Xeon).", "r²SCAN relaxation of a reaction's end in our DFT code, 9 runs (207 to 209 atoms): 43 to 267 s each on 16 vCPUs (AMD EPYC, Intel Xeon).", "r²SCAN elastic band in our DFT code, 3 runs (209 atoms): 424 to 455 s each on 16 vCPUs (AMD EPYC).", "HSE06 relaxation in our DFT code (208 atoms): 17 s on one H200.", "HSE06 single point with a search for lower states in our DFT code (208 atoms): 27 s on one H200.", "HSE06 relaxation of a reaction's end in our DFT code, 2 runs (209 atoms): 279 to 294 s each on 16 vCPUs (AMD EPYC, Intel Xeon).", "HSE06 elastic band in our DFT code (209 atoms): 3,635 s on 16 vCPUs (AMD EPYC).", "HSE06 single point with a search for lower states in our DFT code, 4 runs (207 to 209 atoms): 26 to 27 s each on one H100.", "HSE06 relaxation of a reaction's end in our DFT code (207 atoms): 22 s on one H100.", "HISS single point with a search for lower states in our DFT code, 3 runs (209 atoms): 41 to 42 s each on one H100.", "HISS single point with a search for lower states in our DFT code, 2 runs (207 to 208 atoms): 48 to 50 s each on one H200.", "r²SCAN displacements of hydrogen in our DFT code, 3 runs (209 atoms): 158 to 267 s each on 16 vCPUs (AMD EPYC, Intel Xeon)."]}